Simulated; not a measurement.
{"formula": "CuMnVO4", "space_group": "Cmcm", "property": "dielectric response", "method": {"name": "r²SCAN+U (U = 1.7 eV on Mn and 1 eV on V) finite displacements for the vibrations and the Born charges, by forces and Berry phases, and HSE06 perturbation theory for the electronic permittivity, at 0 K, in its magnetic order", "program": "dft", "known_error": "In our tests of this method on magnetic insulators in which HSE06 gave a value, most of them with a U, the electronic permittivity was typically 5% from the measured one (12 crystals, whose mean errors reached 10%), and the static one typically 7% (15, many measured at room temperature, whose mean errors reached 21%)."}, "notes": ["Perturbation theory here doesn't take r²SCAN with spin, so the electronic permittivity is HSE06's, on the same structure.", "The indices and the reflectance, at normal incidence, hold well below the gap and above the vibrations, and the polarisability is by Clausius and Mossotti's relation. A single permittivity is a mean over directions, and the single index and the reflectance follow from the mean electronic permittivity. The principal indices are listed lowest first, and the birefringence is their spread.", "Tensors have x along a and y in the plane of a and b, and a Born tensor is that of the atom at its site's listed position, with a row for each direction of the field. An element's sites are numbered in the structure's order.", "The listed frequencies are harmonic, at Γ and transverse, with each degenerate set given once. Stability away from Γ wasn't calculated.", "The remaining notes are on the crystal's structure and ground state.", "r²SCAN binds monovalent Cu in oxides too weakly against divalent Cu and the metal, by about 0.1 eV for each Cu atom in our test against measurement. So it makes Cu₂O unstable against CuO and Cu, though the real one is stable.", "In our tests on oxides of divalent Mn or Ni, the gap in r²SCAN with a U was mostly too narrow, by up to 1.8 eV.", "r²SCAN+U can choose the wrong magnetic order, or give one to a crystal that really has none."], "caution": "Some of these results are doubtful; see the notes after them.", "structure": {"cell": {"a": 5.823, "b": 8.725, "c": 6.372}, "sites": [["Cu", "4c", 0, 0.3203, 0.25], ["Mn", "4a", 0, 0, 0], ["V", "4c", 0, 0.6394, 0.25], ["O", "8f", 0, 0.247, 0.5316], ["O", "8g", 0.2447, 0.5204, 0.25]], "relaxed_in": "r²SCAN+U (U = 1.7 eV on Mn and 1 eV on V)", "starting_structure": "a measured one from the Crystallography Open Database"}, "values": {"static_permittivity": 16.2, "electronic_permittivity": 5.2, "ionic_permittivity": 11.0, "refractive_index": 2.28, "principal_refractive_indices": [2.164, 2.214, 2.451], "birefringence": 0.287, "reflectance_below_the_gap": 0.152, "electronic_polarisability_Å3_per_formula_unit": 11.3, "static_permittivity_tensor": [[25.4, 0, 0], [0, 13.0, 0], [0, 0, 10.2]], "electronic_permittivity_tensor": [[4.68, 0, 0], [0, 4.9, 0], [0, 0, 6.01]], "born_charges_e": [{"site": "Cu", "mean": 0.63, "tensor": [[0.93, 0, 0], [0, 0.92, 0], [0, 0, 0.05]]}, {"site": "Mn", "mean": 2.81, "tensor": [[3.09, 0, 0], [0, 2.9, 0.61], [0, -0.45, 2.43]]}, {"site": "V", "mean": 4.04, "tensor": [[4.04, 0, 0], [0, 3.64, 0], [0, 0, 4.43]]}, {"site": "O1", "mean": -1.72, "tensor": [[-0.94, 0, 0], [0, -1.91, -0.81], [0, -1.78, -2.3]]}, {"site": "O2", "mean": -2.02, "tensor": [[-3.1, 0.81, 0], [0.75, -1.82, 0], [0, 0, -1.15]]}], "infrared_active_frequencies_cm-1": [40, 86, 104, 163, 186, 218, 226, 234, 237, 288, 352, 356, 412, 455, 687, 724, 796, 815], "permittivity_that_each_adds": [4.13, 0.8, 0.09, 0.13, 0.74, 1.3, 1.43, 0.05, 0.51, 0.01, 0.16, 0.11, 0.05, 0.16, 0.59, 0.13, 0.45, 0.16], "other_optical_frequencies_cm-1": [47, 67, 77, 147, 162, 167, 186, 195, 235, 252, 330, 331, 352, 356, 364, 412, 442, 671, 733, 807, 827], "highest_polar_longitudinal_frequency_cm-1": 885}, "ground_state": {"method": "r²SCAN+U", "program": "dft", "energy_above_hull_meV_per_atom": 25, "magnetic_order": "antiferromagnetic"}, "notes_on_the_results": {"notes": ["Of the 11.0 that the ions add to the mean permittivity, 4.13 comes from the vibration at 40 cm⁻¹ (kinetic energy 70% Cu, 14% O and 10% V), 1.43 from that at 226 cm⁻¹ (61% O and 37% Mn) and 1.30 from that at 218 cm⁻¹ (75% Mn and 19% O). The polar vibrations' mean frequency, weighted by what each adds and taken over inverse squares, is 63 cm⁻¹.", "The lowest optical vibration's kinetic energy is 70% Cu, 14% O and 10% V, and the highest one's 68% O and 31% V.", "Where the gap without exact exchange is narrow or closed, as it is here, HSE06's electronic permittivity can be far off.", "The structure's symmetry forbids piezoelectricity.", "For comparison, the crystal was relaxed again and calculated wholly in PBEsol, with a U of 3.9 eV on Mn and 2.4 eV on V. Its volume there is 0.6% smaller. That gives a mean electronic permittivity of 6.82 and a static one of 16.7, with the lowest vibration at 47 cm⁻¹. That relaxation, and any run in PBEsol with phonons or Berry phases, count in this record's times, but not in its values."]}, "run_times": {"this_property": ["r²SCAN+U finite-difference Γ-point phonons with their ground state, 2 runs (28 atoms, spin-polarised): 31 min (72 k-points) and 87 min (280 k-points) on 16 vCPUs (AMD EPYC).", "r²SCAN+U single point with Berry-phase polarisation, 17 runs (28 atoms, 210 k-points, spin-polarised): 3.3 to 8.9 min each on 16 vCPUs (AMD EPYC), summing to 1.9 h.", "HSE06 single point (28 atoms, 24 k-points, spin-polarised): 56 s on 16 vCPUs (AMD EPYC).", "HSE06 DFPT permittivity and Born charges with their ground state (28 atoms, 24 k-points, spin-polarised): 49 min on 32 vCPUs (AMD EPYC).", "PBEsol+U single point (28 atoms, 36 k-points, spin-polarised): 28 s on 4 vCPUs (AMD EPYC).", "PBEsol+U single point (28 atoms, 120 k-points, spin-polarised): 14 s on 16 vCPUs (AMD EPYC).", "PBEsol+U relaxation (28 atoms, 36 k-points, spin-polarised, 7 steps): 23 s on 16 vCPUs (AMD EPYC).", "PBEsol+U single point with band energies, 4 runs (28 atoms, 120 k-points, spin-polarised): from 22 s (bands at 25 k-points) to 31 s (bands at 72 k-points) on 16 vCPUs (AMD EPYC), summing to 99 s.", "PBEsol+U DFPT Γ-point phonons, permittivity and Born charges with their ground state (28 atoms, 72 k-points, 288-point k-mesh for the field's response in a reduced basis, spin-polarised): 86 min on 16 vCPUs (AMD EPYC).", "Together these used 111 vCPU-hours."]}}